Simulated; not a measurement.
{"formula": "CdSiN2", "space_group": "Pna2_1", "property": "quasiparticle band gap", "method": {"name": "G₀W₀ from r²SCAN, without phonons or spin–orbit coupling, but for the values that name the coupling", "program": "dft", "known_error": "In our tests on 44 semiconductors without heavy atoms, none an oxide, G₀W₀ from r²SCAN missed the measured band gap by 0.15 eV on average, and was more often too wide."}, "notes": ["Those differ slightly, which adds to the error of any difference between the runs, and can by itself fail a check.", "For the gap with spin–orbit coupling, each band edge is moved as the coupling moves it in r²SCAN.", "Excitons absorb light below this gap: by some tens of meV in a covalent semiconductor, by up to several tenths of an eV in an oxide, and by 1 to 4 eV where molecular ions or separate groups, such as NO₂⁻ or VO₄³⁻, hold them.", "The DFT code gives the quasiparticle levels, and our own scripts extrapolate them in plane waves and k-points and interpolate them onto a denser mesh of k-points.", "Coordinates of k are in the reciprocal axes of the conventional cell."], "caution": "The crystal's structure or ground state is in some doubt; see the notes after the results.", "structure": {"cell": {"a": 5.379, "b": 6.714, "c": 5.25}, "sites": [["Cd", "4a", 0.0756, 0.1241, 0], ["Si", "4a", 0.0628, 0.6248, 0.0036], ["N", "4a", 0.0375, 0.5801, 0.3303], ["N", "4a", 0.1244, 0.1696, 0.4274]], "relaxed_in": "r²SCAN", "starting_structure": "a calculated one from the Alexandria database"}, "values": {"band_gap_eV": 3.02, "gap_type": "indirect", "valence_top_at": "zone-boundary point k = (0, 0.5, 0.5)", "conduction_bottom_at": "Γ", "least_direct_gap_eV": 3.58, "least_direct_gap_at": "Γ", "numerical_error_eV": 0.06, "quasiparticle_weight_at_valence_top": 0.78, "quasiparticle_weight_at_conduction_bottom": 0.82, "gap_between_the_same_states_in_r²SCAN_eV": 1.99, "gap_between_the_same_states_with_bare_exchange_eV": 9.4, "band_gap_with_spin_orbit_eV": 3.02, "least_direct_gap_with_spin_orbit_eV": 3.58}, "ground_state": {"method": "r²SCAN", "program": "dft", "energy_above_hull_meV_per_atom": 17, "band_gap_eV": 1.99, "magnetic_order": "none"}, "notes_on_the_results": {"notes": ["On 32 k-points, with the screening and the empty bands cut off at 100 eV, G₀W₀'s gap is an unconverged 2.82 eV. Extrapolating the mesh, from 16 and 32 points, changes that by 0.00 eV. Extrapolating the basis, by runs with harder PAW files and cutoffs of up to 260 eV on a coarser mesh, and by a remainder that is fitted to higher cutoffs in small cells, changes it by +0.21 eV. The numerical error is about ±0.06 eV, mostly from the basis.", "Spin–orbit coupling changes r²SCAN's gap by under 0.02 eV.", "The remaining notes are on the crystal's structure and ground state.", "Learned potentials relaxed some other structures of this formula and put them higher, and DFT didn't calculate them, so one may still be lower."]}, "run_times": {"this_property": ["G₀W₀@r²SCAN quasiparticle energies with their ground state, 3 runs (16 atoms, 499 bands, 100 eV screening cutoff): from 13 s (2 k-points) to 73 s (32 k-points) on 4 vCPUs, summing to 2.0 min.", "G₀W₀@r²SCAN quasiparticle energies with their ground state, 3 runs (16 atoms, 2 k-points): from 41 s (531 bands, 105 eV screening cutoff) to 19 min (1,873 bands, 260 eV screening cutoff) on 4 vCPUs, summing to 22 min.", "r²SCAN+SOC single point with band energies (16 atoms, 54 k-points, with a search for the band edges over many further k-points): 23 s on 4 vCPUs (Intel Xeon 6975P-C).", "Together these used 96 vCPU-minutes."]}}